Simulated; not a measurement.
{"step": "the N vacancy + H₂ → 2 H on its cations, in a cell of charge +1", "site": "a vacancy of N", "place": "1.8 Å into the h-BN from interface 1, monolayer MoS₂ under h-BN", "stack": "h-BN on monolayer MoS₂", "series": ["the reactions of one N vacancy (at N179, a vacancy of N) in a stack of h-BN on monolayer MoS₂, by the reagent"], "model": "The clean cell has 330 atoms and is 11.4 × 19.8 Å in the plane. It repeats 6 Å of monolayer MoS₂ and 10 Å of h-BN, with no vacuum. The periodic stack alternates unstrained monolayer MoS₂ with three layers of h-BN, which are turned to fit its cell and compressed by about 0.3%. No bond crosses the van der Waals gaps. Its atoms and its period were relaxed in r²SCAN+rVV10, from one relative shift of the layers.", "method": "Plane-wave PAW DFT in our DFT code, with waves that fade out about a cutoff of 510 eV and end at 561, the one k-point (¼, ¼, ¼) and 0.01 eV of Gaussian smearing. A model of springs sketched routes for this step, with its possible partners and the sides from which they meet. A learned potential followed those, and proposed 3 routes. The meta-GGA r²SCAN took a single point at each one's top, and relaxed the ends of each, with all atoms free in a fixed lattice. It ran a climbing-image nudged elastic band of five inner images on 2 of them, and the one with about the lowest top is given, with a preference for the named bonds and for low ends. The screened hybrid HSE06 then relaxed that route's ends and band again. The values in the double range-separated hybrid HISS are single points on HSE06's structures. In this stack r²SCAN has rVV10 and HSE06 has D3(BJ), and the others have no dispersion. A charge's periodic images are removed by this study's own solution of Komsa and Pasquarello's model for layered dielectrics. A band edge is the bulk's in the same functional, lined up by the potential in its layer. In the model that corrects for periodic images, the sheet has its bulk crystal's permittivities over one layer's spacing, and a further 0.6 Å of vacuum, with smoothed edges, parts it from the insulator on each side. That width was fitted to the far atoms' potentials in 58 charged states of such stacks with glasses, and in five with h-BN. Every functional's start, top and end were solved with a search for lower electronic states. This is one step at one site of one model, and another mechanism can be lower. The energies have no vibrations, tunnelling or temperature.", "known_errors": "Against 10 measured activation energies of H₂'s reaction with dangling bonds and of the H's loss, with zero-point terms, HSE06 was 0.35 eV off on average (16% of their size). That missed our marks, but beat predicting no change between like cases. The others' mean misses were: HISS 0.36 eV (17%), r²SCAN 0.39 eV (18%). At the Si and Ge of a channel, its barriers counted from H₂ in the gas were on average 0.33 eV too low (21%), and its energies to free an H atom 0.48 eV too high (18%). Some of the measured barriers count from H₂ dissolved in the oxide, which could move that first error by 0.1 eV (6%) either way. Those are all in Si, SiGe, SiC or SiO₂, and no other material's, passivant's or step's energy was checked. In 162 cases drawn at random, a wider search from another seed found a top over 0.1 eV lower in r²SCAN for 11, by up to 1.05 eV (65% of its barrier). In 124 cases, VASP's r²SCAN barrier on the same structures differed by 0.01 eV on average (0.9%).", "notes": ["In HSE06 the program warned that an end may lie above its minimum, which would make the barrier from it too low.", "In HSE06 and r²SCAN an atom over 5 Å away moves by over 0.4 Å between the ends, so the energies may include a change in the stack itself."], "conventions": "The reaction energy is the end's less the start's. Each is this route's own local minimum, with the reactants or the products side by side, and their lowest form can lie well under it. Atoms keep their numbers in the clean stack, but for added ones and the site's own H, which follow those, and z runs across the layers. Each near atom is given in one periodic image, so a bond may cross the cell's edge. An IAO charge is an atom's charge in our DFT code's intrinsic atomic orbitals. This thin cell's gap is wider than the bulk's, so it can hold a carrier on atoms that it would leave in a thick layer.", "bonds_in_HSE06": {"broken": ["H331–H332"], "formed": ["B178–H331", "B184–H332", "B322–H331"]}, "barrier_eV": {"HSE06": 0.1, "HISS": 0.16, "r²SCAN": 0.14}, "reverse_barrier_eV": {"HSE06": 2.04, "HISS": 2.26, "r²SCAN": 2.01}, "reaction_energy_eV": {"HSE06": -1.94, "HISS": -2.1, "r²SCAN": -1.88}, "agreement_of_the_functionals": {"spread_of_the_barrier": "0.06 eV, or 60% of HSE06's barrier", "all_give_the_reaction_energy_one_sign": true}, "paths": {"HSE06": {"distance_along_it_angstrom": [0.0, 2.86, 4.36, 6.7, 8.35, 9.79, 10.83], "uncorrected_energy_eV": [0.0, 0.01, 0.01, 0.0, 0.11, -1.82, -1.95], "lengths_angstrom": {"B178–H331": [2.25, 2.31, 2.36, 2.42, 2.02, 1.41, 1.42], "B184–H332": [2.52, 2.18, 2.09, 1.92, 1.38, 1.19, 1.19], "B322–H331": [2.69, 2.62, 2.56, 2.48, 2.04, 1.4, 1.42], "H331–H332": [0.75, 0.75, 0.75, 0.76, 0.89, 1.93, 2.04]}}, "r²SCAN": {"distance_along_it_angstrom": [0.0, 2.0, 4.02, 5.88, 7.75, 9.69, 11.51], "uncorrected_energy_eV": [0.0, 0.0, 0.01, 0.02, 0.15, -1.87, -1.88], "lengths_angstrom": {"B178–H331": [2.24, 2.3, 2.33, 2.39, 2.03, 1.42, 1.42], "B184–H332": [2.41, 2.28, 2.16, 2.03, 1.38, 1.2, 1.2], "B322–H331": [2.74, 2.68, 2.6, 2.53, 2.06, 1.42, 1.42], "H331–H332": [0.75, 0.75, 0.75, 0.75, 0.89, 2.06, 2.06]}}}, "hydrogen's_vibrations_in_r²SCAN": {"moving_atoms_with_all_others_held": ["H331", "H332"], "harmonic_modes_per_cm": {"start": ["19i", 396, 427, 525, 766, 4265], "top": ["267i", 733, 959, 1240, 1731, 2520], "end": [774, 1062, 1086, 1346, 1399, 2455]}, "zero_point_energy_to_add_eV": {"barrier": {"H": 0.05, "D": 0.035}, "reverse_barrier": {"H": -0.058, "D": -0.041}, "reaction_energy": {"H": 0.108, "D": 0.076}}}, "rates": {"about": "Estimates as (kT/h) exp(−barrier/kT), with any zero-point term above, and with no entropy or tunnelling. They are for atoms that already lie as at that end, so the supply of a reactant isn't in them. A barrier under 0.15 eV has none, nor has a path with no top between its ends, or an end that is held or that lies over a dip. The isotope ratio is from the harmonic partition functions of the modes above. An error of 0.1 eV is a factor of 18 at 125 °C, and of 6 at 400 °C.", "forward at 125 °C": {"log10_per_second": {"HSE06": 11.0, "HISS": 10.3, "r²SCAN": 10.5}, "spread_in_decades": 0.7, "rate_over_that_with_D_for_every_moving_H": 1.4}, "forward at 400 °C": {"log10_per_second": {"HSE06": 12.0, "HISS": 11.6, "r²SCAN": 11.7}, "spread_in_decades": 0.4, "rate_over_that_with_D_for_every_moving_H": 1.6}, "reverse at 125 °C": {"log10_per_second": {"HSE06": -12.2, "HISS": -15.0, "r²SCAN": -11.8}, "spread_in_decades": 3.2, "rate_over_that_with_D_for_every_moving_H": 1.7}, "reverse at 400 °C": {"log10_per_second": {"HSE06": -1.7, "HISS": -3.3, "r²SCAN": -1.5}, "spread_in_decades": 1.8, "rate_over_that_with_D_for_every_moving_H": 1.5}}, "electrons_in_HSE06": {"gap of monolayer MoS₂, eV": 2.12, "start": {"iao_charges": {"H331": 0.01, "H332": 0.03, "B184": 0.38, "B322": 0.37, "B178": 0.38}}, "top": {"iao_charges": {"H331": 0.19, "H332": 0.14, "B184": 0.33, "B322": 0.3, "B178": 0.3}}, "end": {"iao_charges": {"H331": 0.01, "H332": -0.01, "B184": 0.24, "B322": 0.47, "B178": 0.47}}}, "ends_in_HSE06": {"start": [{"atom": "H331", "bonds_angstrom": {"H332": 0.747}}, {"atom": "H332", "bonds_angstrom": {"H331": 0.747}}, {"atom": "B184", "bonds_angstrom": {"N238": 1.412, "N233": 1.416}, "bond_angles_degrees": [121.3]}, {"atom": "B322", "bonds_angstrom": {"N319": 1.413, "N323": 1.414}, "bond_angles_degrees": [120.7]}, {"atom": "B178", "bonds_angstrom": {"N173": 1.411, "N227": 1.418}, "bond_angles_degrees": [121.3]}], "end": [{"atom": "H331", "bonds_angstrom": {"B322": 1.418, "B178": 1.424}, "bond_angles_degrees": [132.1]}, {"atom": "H332", "bonds_angstrom": {"B184": 1.195}}, {"atom": "B184", "bonds_angstrom": {"H332": 1.195, "N238": 1.43, "N233": 1.432}, "bond_angles_degrees": [119.2, 119.3, 121.5]}, {"atom": "B322", "bonds_angstrom": {"N319": 1.385, "N323": 1.403, "H331": 1.418}, "bond_angles_degrees": [108.3, 123.8, 127.8]}, {"atom": "B178", "bonds_angstrom": {"N173": 1.385, "N227": 1.406, "H331": 1.424}, "bond_angles_degrees": [107.8, 124.0, 128.0]}]}, "near_atoms_in_HSE06_angstrom": {"start": {"H332": [0.85, -0.69, -0.12], "H331": [0.1, -0.74, -0.04], "B184": [-0.14, 0.52, 1.86], "N238": [-1.22, 1.43, 1.76], "N233": [1.2, 0.97, 1.87], "S2": [1.0, 1.17, -1.71], "S39": [1.9, -1.94, -1.72], "S77": [-1.26, -1.16, -1.73], "B178": [0.67, -1.82, 1.85], "B322": [-1.76, -1.35, 1.8], "B232": [2.32, 0.06, 1.88], "B328": [-2.59, 1.0, 1.72], "N227": [2.01, -1.35, 1.88], "N323": [-2.82, -0.42, 1.75], "B79": [-0.95, 2.88, 1.7], "B82": [1.49, 2.41, 1.77], "N83": [0.41, 3.34, 1.71], "N173": [0.39, -3.2, 1.75], "N319": [-2.02, -2.74, 1.74], "B133": [-0.96, -3.72, 1.72], "B226": [3.12, -2.3, 1.77], "B310": [-4.22, -0.89, 1.71], "B172": [1.5, -4.17, 1.69], "N186": [-0.14, 0.53, 5.0], "B304": [-3.4, -3.23, 1.69], "B180": [-0.41, -0.89, 5.01], "N221": [2.85, -3.7, 1.7], "N305": [-4.49, -2.29, 1.68]}, "top, those over 0.1 Å from the start": {"H332": [0.0, 0.0, 0.0], "H331": [-0.13, -0.65, 0.59], "B184": [0.1, 0.54, 1.27], "N238": [-1.03, 1.34, 1.53], "N233": [1.44, 0.87, 1.54], "S2": [0.36, 1.59, -1.7], "S39": [1.25, -1.47, -1.69], "S77": [-1.84, -0.71, -1.69], "B178": [0.81, -2.02, 1.73], "B322": [-1.54, -1.57, 1.74], "B232": [2.51, -0.09, 1.65], "B328": [-2.38, 0.85, 1.64], "N227": [2.15, -1.5, 1.71], "N323": [-2.58, -0.59, 1.72], "B79": [-0.75, 2.77, 1.62], "B82": [1.71, 2.29, 1.63], "N83": [0.61, 3.22, 1.62], "N173": [0.58, -3.41, 1.69], "N319": [-1.84, -2.94, 1.7], "B133": [-0.77, -3.91, 1.67], "B226": [3.29, -2.45, 1.71], "B310": [-4.0, -1.05, 1.74], "B172": [1.69, -4.35, 1.66], "N186": [0.06, 0.37, 4.96], "B304": [-3.23, -3.41, 1.69], "B180": [-0.22, -1.04, 4.98], "N221": [3.04, -3.86, 1.68], "N305": [-4.3, -2.45, 1.73]}, "end, those over 0.1 Å from the start": {"H332": [-0.07, -0.41, 0.37], "H331": [-0.27, -1.37, 2.17], "B184": [0.11, 0.56, 1.04], "N238": [-1.0, 1.37, 1.43], "N233": [1.45, 0.9, 1.43], "S2": [0.31, 1.54, -1.7], "S39": [1.2, -1.52, -1.69], "S77": [-1.9, -0.75, -1.69], "B178": [0.92, -2.07, 1.82], "B322": [-1.63, -1.59, 1.84], "B232": [2.51, -0.05, 1.6], "B328": [-2.34, 0.88, 1.6], "N227": [2.19, -1.48, 1.73], "N323": [-2.59, -0.56, 1.75], "B79": [-0.73, 2.78, 1.56], "B82": [1.73, 2.31, 1.57], "N83": [0.63, 3.24, 1.57], "N173": [0.6, -3.42, 1.71], "N319": [-1.84, -2.95, 1.74], "B133": [-0.76, -3.91, 1.7], "B226": [3.32, -2.44, 1.7], "B310": [-4.0, -1.03, 1.74], "B172": [1.71, -4.36, 1.65], "N186": [0.07, 0.38, 4.96], "B304": [-3.23, -3.41, 1.69], "B180": [-0.2, -1.03, 4.98], "N221": [3.05, -3.85, 1.66], "N305": [-4.29, -2.44, 1.72]}}, "other_routes_in_r²SCAN": ["Its top lies 0.05 eV under the given one's, and in it B184–H332 also forms and B184–H331 doesn't change as named."], "run_times": ["r²SCAN relaxation in our DFT code (330 atoms): 127 s on 16 vCPUs (AMD EPYC).", "r²SCAN single point with a search for lower states in our DFT code (330 atoms): 428 s on 16 vCPUs (AMD EPYC).", "sketches of the reaction's routes from a model of springs: 4 s on 2 vCPUs (Intel Xeon).", "searches for saddles and their ends with a learned potential, and not DFT (331 atoms): 72 s on one shared H100.", "r²SCAN single point in our DFT code, 3 runs (331 atoms): 47 to 96 s each on 16 vCPUs (AMD EPYC, Intel Xeon).", "r²SCAN relaxation of a reaction's end in our DFT code, 6 runs (331 atoms): 18 to 29 s each on one H100.", "r²SCAN elastic band in our DFT code, 2 runs (331 atoms): 87 to 96 s each on one H100.", "r²SCAN single point with a search for lower states in our DFT code, 3 runs (331 atoms): 26 to 29 s each on one H100.", "HSE06 relaxation in our DFT code (330 atoms): 251 s on 32 vCPUs (AMD EPYC).", "HSE06 single point with a search for lower states in our DFT code (330 atoms): 51 s on one H200.", "HSE06 relaxation of a reaction's end in our DFT code, 2 runs (331 atoms): 26 to 34 s each on one H100.", "HSE06 elastic band in our DFT code (331 atoms): 193 s on one H100.", "HSE06 single point with a search for lower states in our DFT code, 3 runs (331 atoms): 61 to 72 s each on one H100.", "HISS single point with a search for lower states in our DFT code, 4 runs (330 to 331 atoms): 81 to 125 s each on one H100.", "r²SCAN displacements of hydrogen in our DFT code, 3 runs (331 atoms): 548 to 905 s each on 16 vCPUs (AMD EPYC, Intel Xeon)."]}